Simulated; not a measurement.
{"formula": "MgZr2Rh3", "space_group": "P4/mmm", "property": "plasma frequency and Fermi velocity", "method": {"name": "r²SCAN", "program": "The DFT code and BoltzTraP2 26.3.1", "known_error": "In our tests on 28 metals, its plasma frequencies missed the measured ones by 13% in the median and were mostly too high, most of all in the magnets Fe and FeSn, at 1.7 and 2.6 times the measured."}, "notes": ["BoltzTraP2 interpolated the bands from 480 irreducible k-points. The sums over the Fermi surface are at 300 K, without spin–orbit coupling. The plasma frequency is Drude's, unscreened. All electrons are taken to have one mean free path λ, which isn't calculated. Correlations that make electrons heavier are left out."], "structure": {"cell": {"a": 3.29, "c": 9.379}, "sites": [["Mg", "1a", 0, 0, 0], ["Zr", "2g", 0, 0, 0.324], ["Rh", "1d", 0.5, 0.5, 0.5], ["Rh", "2h", 0.5, 0.5, 0.17]], "relaxed_in": "r²SCAN", "starting_structure": "a calculated one from the Alexandria database"}, "values": {"plasma_frequency_eV": 4.2, "rms_fermi_velocity_1e5_m_per_s": 4.64, "resistivity_times_mean_free_path_1e-16_ohm_m2": 14.3, "lowest_plasma_frequency_eV": 2.68, "highest_plasma_frequency_eV": 4.78, "resistivity_times_mean_free_path_along_best_axis_1e-16_ohm_m2": 11.1, "resistivity_times_mean_free_path_along_worst_axis_1e-16_ohm_m2": 32.7}, "ground_state": {"method": "r²SCAN", "program": "dft", "energy_above_hull_meV_per_atom": 44, "magnetic_order": "none"}, "notes_on_the_results": {"notes": ["The plasma frequency is 4.78 eV in the ab plane and 2.68 along c, with a root mean square of 4.20. On their own k-mesh, these sums have 0.53 states per eV and atom at the Fermi level.", "The resistivity times λ is 11.1 × 10⁻¹⁶ Ω m² in the ab plane and 32.7 along c, with a harmonic mean of 14.3."]}, "run_times": {"this_property": ["r²SCAN single point with band energies, 4 runs (6 atoms, 432 k-points): from 11 s (bands at 84 k-points) to 20 s (bands at 320 k-points) on 4 vCPUs (AMD EPYC), summing to 65 s.", "r²SCAN single point with band energies (6 atoms, 432 k-points, bands at 480 k-points): 7 s on 16 vCPUs (AMD EPYC).", "BoltzTraP2, band interpolation and Boltzmann transport, 3 runs (6 atoms, 5 bands): from 6 s (192 irreducible k-points) to 11 s (480 irreducible k-points) on 4 vCPUs (Intel Xeon), summing to 25 s.", "Together these used 7.9 vCPU-minutes."]}}